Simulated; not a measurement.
{"formula": "Ca2N2S", "space_group": "C2/c", "property": "infrared spectrum", "method": {"name": "r²SCAN, from the harmonic vibrations at Γ and the Born charges, with those charges from Berry phases, and with the electronic permittivity in HSE06", "program": "dft", "known_error": "In our tests of r²SCAN on 200 measured infrared and Raman lines of 41 crystals, half of the frequencies were within 1.6% and nine in ten within 7%, soft ones worst, but no intensity was compared with a measurement; none of those tests was on a magnet."}, "notes": ["In our tests HSE06's electronic permittivity was 5% below the measured one in MnO, and 7 to 25% below PBEsol+U's in four oxides.", "By symmetry, the optical modes are 7Ag + 8Bg, seen in Raman spectra alone; and 6Au + 6Bu, seen in infrared spectra alone.", "Only a few kinds of bond are examined in naming a mode's motion, so it may also stretch others.", "The magnetic order has less symmetry than the atoms, and the modes are averaged over its domains, so any splitting that it causes is left out.", "The lines are at their harmonic, transverse frequencies. Stability away from Γ wasn't calculated. Intensities are areas, averaged over directions and for a mole of the formula as it's written. A relative one has the largest as 100, and is null where symmetry forbids the line. Brackets give the direction of the field that is absorbed. Only the main shares of the kinetic energy are given.", "The remaining notes are on the crystal's structure and ground state.", "r²SCAN can choose the wrong magnetic order, or give one to a crystal that really has none."], "caution": "The crystal's structure or ground state is in some doubt; see the notes after the results.", "structure": {"cell": {"a": 13.228, "b": 3.955, "c": 6.819, "beta": 103.33}, "sites": [["Ca", "8f", 0.1297, 0.2848, 0.1379], ["N", "8f", 0.2276, 0.1404, 0.5407], ["S", "4e", 0, 0.7678, 0.25]], "relaxed_in": "r²SCAN", "starting_structure": "a calculated one from the Alexandria database"}, "values": {"infrared_active_lines": 12, "strongest_line_cm-1": 246, "its_intensity_km_per_mol": 609, "total_intensity_km_per_mol": 2090, "highest_polar_longitudinal_frequency_cm-1": 442, "lines": [{"frequency_cm-1": 107, "symmetry": "Ag", "relative_intensity": null, "raman_active": true, "kinetic_energy": "Ca 87%"}, {"frequency_cm-1": 115, "symmetry": "Bg", "relative_intensity": null, "raman_active": true, "kinetic_energy": "Ca 82%"}, {"frequency_cm-1": 131, "symmetry": "Bu (⊥ b)", "relative_intensity": 22, "raman_active": false, "kinetic_energy": "Ca 81%, N 18%"}, {"frequency_cm-1": 134, "symmetry": "Bg", "relative_intensity": null, "raman_active": true, "kinetic_energy": "Ca 59%, N 30%"}, {"frequency_cm-1": 146, "symmetry": "Au (∥ b)", "relative_intensity": 28, "raman_active": false, "kinetic_energy": "N 63%, Ca 36%", "motion": "shifts N₂ groups"}, {"frequency_cm-1": 159, "symmetry": "Bu (⊥ b)", "relative_intensity": 20, "raman_active": false, "kinetic_energy": "N 82%, Ca 17%", "motion": "shifts N₂ groups"}, {"frequency_cm-1": 176, "symmetry": "Ag", "relative_intensity": null, "raman_active": true, "kinetic_energy": "Ca 63%, S 35%"}, {"frequency_cm-1": 184, "symmetry": "Au (∥ b)", "relative_intensity": 0, "raman_active": false, "kinetic_energy": "Ca 58%, N 29%"}, {"frequency_cm-1": 194, "symmetry": "Bg", "relative_intensity": null, "raman_active": true, "kinetic_energy": "Ca 46%, S 42%"}, {"frequency_cm-1": 207, "symmetry": "Au (∥ b)", "relative_intensity": 5, "raman_active": false, "kinetic_energy": "Ca 92%"}, {"frequency_cm-1": 219, "symmetry": "Bu (⊥ b)", "relative_intensity": 17, "raman_active": false, "kinetic_energy": "S 55%, N 37%"}, {"frequency_cm-1": 221, "symmetry": "Ag", "relative_intensity": null, "raman_active": true, "kinetic_energy": "Ca 40%, S 37%, N 23%"}, {"frequency_cm-1": 222, "symmetry": "Au (∥ b)", "relative_intensity": 40, "raman_active": false, "kinetic_energy": "S 57%, Ca 27%, N 16%"}, {"frequency_cm-1": 233, "symmetry": "Ag", "relative_intensity": null, "raman_active": true, "kinetic_energy": "N 69%, Ca 18%", "motion": "turns N₂ groups"}, {"frequency_cm-1": 246, "symmetry": "Bu (⊥ b)", "relative_intensity": 100, "raman_active": false, "kinetic_energy": "Ca 43%, S 38%, N 19%"}, {"frequency_cm-1": 259, "symmetry": "Bg", "relative_intensity": null, "raman_active": true, "kinetic_energy": "N 51%, Ca 40%"}, {"frequency_cm-1": 261, "symmetry": "Bg", "relative_intensity": null, "raman_active": true, "kinetic_energy": "S 62%, Ca 22%, N 17%"}, {"frequency_cm-1": 262, "symmetry": "Ag", "relative_intensity": null, "raman_active": true, "kinetic_energy": "N 89%", "motion": "turns N₂ groups"}, {"frequency_cm-1": 273, "symmetry": "Bg", "relative_intensity": null, "raman_active": true, "kinetic_energy": "N 62%, S 28%", "motion": "turns N₂ groups"}, {"frequency_cm-1": 274, "symmetry": "Au (∥ b)", "relative_intensity": 3, "raman_active": false, "kinetic_energy": "N 97%", "motion": "shifts N₂ groups"}, {"frequency_cm-1": 282, "symmetry": "Bu (⊥ b)", "relative_intensity": 25, "raman_active": false, "kinetic_energy": "S 57%, N 28%, Ca 15%"}, {"frequency_cm-1": 285, "symmetry": "Bg", "relative_intensity": null, "raman_active": true, "kinetic_energy": "Ca 42%, S 40%, N 17%"}, {"frequency_cm-1": 305, "symmetry": "Ag", "relative_intensity": null, "raman_active": true, "kinetic_energy": "Ca 85%"}, {"frequency_cm-1": 383, "symmetry": "Bu (⊥ b)", "relative_intensity": 42, "raman_active": false, "kinetic_energy": "N 77%, Ca 21%", "motion": "shifts N₂ groups"}, {"frequency_cm-1": 388, "symmetry": "Au (∥ b)", "relative_intensity": 41, "raman_active": false, "kinetic_energy": "N 72%, Ca 28%", "motion": "shifts N₂ groups"}, {"frequency_cm-1": 1515, "symmetry": "Bg", "relative_intensity": null, "raman_active": true, "kinetic_energy": "N 100%", "motion": "stretches N–N"}, {"frequency_cm-1": 1545, "symmetry": "Ag", "relative_intensity": null, "raman_active": true, "kinetic_energy": "N 100%", "motion": "stretches N–N"}]}, "ground_state": {"method": "r²SCAN", "program": "dft", "energy_above_hull_meV_per_atom": 39, "magnetic_order": "antiferromagnetic"}, "notes_on_the_results": {"notes": ["The Born charges, as means over directions and each element's atoms, are 2.45 for Ca, −1.33 for N and −2.24 for S.", "The remaining notes are on the crystal's structure and ground state.", "In its magnetic order, a distortion shifts atoms by up to 0.03 Å, which is averaged out in the structure that is given.", "Where a spin is spread over several atoms, as here, the gap in r²SCAN was typically about half of HSE06's in our tests."]}, "run_times": {"this_property": ["r²SCAN finite-difference Γ-point phonons with their ground state (20 atoms, 72 k-points, spin-polarised): 29 min on 16 vCPUs (Intel Xeon).", "r²SCAN single point with Berry-phase polarisation, 61 runs (20 atoms, 180 k-points, spin-polarised): 27 s to 2.0 min each on 16 vCPUs, summing to 72 min.", "HSE06 single point (20 atoms, 36 k-points, spin-polarised): 1.9 min on 16 vCPUs (Intel Xeon).", "HSE06 DFPT permittivity and Born charges with their ground state (20 atoms, 36 k-points, further k-points of its own for the field's response, spin-polarised): 7.5 min on 32 vCPUs (AMD EPYC).", "Together these used 32 vCPU-hours."]}}